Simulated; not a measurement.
{"formula": "SrTi2O5", "space_group": "C2", "property": "electric field gradients and quadrupole couplings", "method": {"name": "r²SCAN", "program": "dft", "known_error": "In our tests on 74 crystals, 83 quadrupole couplings of various elements lay typically 10% from the measured ones, and within 25% four times in five, though small ones can be far off."}, "notes": ["The gradients are for atoms at rest. Vzz is the tensor's principal value of largest size. A coupling is the size of eQVzz/h, for the isotope's tabulated quadrupole moment Q (Stone, IAEA, INDC(NDS)-0833, 2021). A site's number counts its element's sites in the structure's order.", "The remaining notes are on the crystal's structure and ground state.", "The gap in r²SCAN is typically 20 to 30% too narrow, by our tests."], "caution": "Some of these results are doubtful; see the notes after them.", "values": {"sites": {"Sr1": {"Vzz_1e21_V_per_m2": 4.21, "asymmetry": 0.38, "isotope": "87Sr", "quadrupole_coupling_size_MHz": 31.0, "highest_NQR_line_MHz": 5.11}, "Sr2": {"Vzz_1e21_V_per_m2": 6.12, "asymmetry": 0.6, "isotope": "87Sr", "quadrupole_coupling_size_MHz": 45.1, "highest_NQR_line_MHz": 7.3}, "Ti1": {"Vzz_1e21_V_per_m2": 5.57, "asymmetry": 0.6, "Vzz_axis": "at 89° to its shortest bond (to O)", "isotope": "49Ti", "quadrupole_coupling_size_MHz": 33.3, "highest_NQR_line_MHz": 6.86}, "Ti2": {"Vzz_1e21_V_per_m2": 1.74, "asymmetry": 0.4, "Vzz_axis": "towards a neighbouring O", "isotope": "49Ti", "quadrupole_coupling_size_MHz": 10.4, "highest_NQR_line_MHz": 2.18}, "Ti3": {"Vzz_1e21_V_per_m2": -3.57, "asymmetry": 0.79, "Vzz_axis": "along a", "isotope": "49Ti", "quadrupole_coupling_size_MHz": 21.3, "highest_NQR_line_MHz": 4.27}, "O1": {"Vzz_1e21_V_per_m2": -4.48, "asymmetry": 0.09, "isotope": "17O", "quadrupole_coupling_size_MHz": 2.77, "highest_NQR_line_MHz": 0.83}, "O2": {"Vzz_1e21_V_per_m2": 0.48, "asymmetry": 0.93, "isotope": "17O", "quadrupole_coupling_size_MHz": 0.296, "highest_NQR_line_MHz": 0.079}, "O3": {"Vzz_1e21_V_per_m2": 1.99, "asymmetry": 0.19, "isotope": "17O", "quadrupole_coupling_size_MHz": 1.23, "highest_NQR_line_MHz": 0.366}, "O4": {"Vzz_1e21_V_per_m2": 2.54, "asymmetry": 0.57, "isotope": "17O", "quadrupole_coupling_size_MHz": 1.57, "highest_NQR_line_MHz": 0.446}, "O5": {"Vzz_1e21_V_per_m2": 1.17, "asymmetry": 0.76, "isotope": "17O", "quadrupole_coupling_size_MHz": 0.723, "highest_NQR_line_MHz": 0.199}, "O6": {"Vzz_1e21_V_per_m2": -2.85, "asymmetry": 0.62, "isotope": "17O", "quadrupole_coupling_size_MHz": 1.77, "highest_NQR_line_MHz": 0.498}, "O7": {"Vzz_1e21_V_per_m2": 1.06, "asymmetry": 0.29, "isotope": "17O", "quadrupole_coupling_size_MHz": 0.654, "highest_NQR_line_MHz": 0.193}, "O8": {"Vzz_1e21_V_per_m2": 2.45, "asymmetry": 0.71, "isotope": "17O", "quadrupole_coupling_size_MHz": 1.52, "highest_NQR_line_MHz": 0.421}}}, "structure": {"cell": {"a": 16.694, "b": 3.867, "c": 9.293, "beta": 102.14}, "sites": [["Sr", "2a", 0, 0, 0], ["Sr", "4c", 0.1409, 0.0014, 0.5013], ["Ti", "4c", 0.0384, 0.5237, 0.7088], ["Ti", "4c", 0.162, 0.4955, 0.1957], ["Ti", "4c", 0.2068, 0.4926, 0.8715], ["O", "2b", 0, 0.4898, 0.5], ["O", "4c", 0.0356, 0.9899, 0.7093], ["O", "4c", 0.0512, 0.4913, 0.1911], ["O", "4c", 0.1095, 0.4956, 0.9291], ["O", "4c", 0.154, 0.4966, 0.6804], ["O", "4c", 0.1725, 0.9949, 0.1638], ["O", "4c", 0.202, 0.498, 0.3851], ["O", "4c", 0.2356, 0.9942, 0.8964]], "relaxed_in": "r²SCAN", "starting_structure": "a guess, made by putting other elements into another crystal's structure, and relaxing or resizing it with learned potentials"}, "ground_state": {"method": "r²SCAN", "program": "dft", "energy_above_hull_meV_per_atom": 11, "magnetic_order": "none"}, "notes_on_the_results": {"notes": ["Where the asymmetry is near 1, Vzz's sign and axis say little."]}, "run_times": {"this_property": ["r²SCAN single point with electric field gradients (24 atoms, 144 k-points): 18 s on 16 vCPUs (AMD EPYC)."]}}